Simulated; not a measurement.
{"formula": "Ba3Ti2O7", "space_group": "Fmm2", "property": "point defect", "of": {"defect": "Ta on Ti's site"}, "method": {"name": "r²SCAN supercell at one k-point, searched from several starting structures in PBEsol, relaxed in VASP, given its energies by single points in our DFT code, corrected for its size, and set against HSE06's band edges", "program": "VASP 6.6.1 for the supercells' structures, with our DFT code for their energies, our DFT code for the band edges and the permittivity, and pydefect 0.10.1 for the correction", "known_error": "Twenty donors' levels were 0.15 eV from measured ones on average, but the seven deeper than 0.1 eV were 0.4 off and the worst 1.4; formation energies were 0.5 eV off for Schottky and Frenkel pairs, nearly all in halides, and a like calculation of neutral oxygen vacancies was 0.8 eV off. All those tests but the oxygen vacancies' had VASP's energies for the supercells, and not our DFT code's. The cells weren't relaxed again in our DFT code, which would usually change the energies only slightly."}, "notes": ["Charges from +1 to −1 were calculated, in a supercell of 108 atoms whose images lie 12.1 Å apart. There, at one mean-value k-point, away from Γ, VASP relaxed eight defect structures with PBEsol, and then, with r²SCAN, the best at each charge that the defect held. A relaxation stops, often at its first step in the second functional, once it is predicted to gain under 4 meV more in the first or 8 meV in the second, and that gain is counted. One that runs out of steps may have up to 50 meV left. The size correction (after Kumagai and Oba) uses a static permittivity of 27 to 50 by axis.", "Only the nearest neighbours are listed, so longer bonds may be left out. In such a compound of Ti, HSE06's gap may be too wide as well as too narrow, and the levels' depths err with it. The edges' error also passes into the formation energies of charged states, and of those with a shallow or localised carrier.", "The remaining notes are on the crystal's structure and ground state.", "The gap in r²SCAN is typically 20 to 30% too narrow, by our tests."], "caution": "Some of these results are doubtful; see the notes after them.", "structure": {"cell": {"a": 5.697, "b": 21.234, "c": 5.714}, "sites": [["Ba", "4a", 0, 0, 0], ["Ba", "8c", 0, 0.1835, 0.0014], ["Ti", "8c", 0, 0.095, 0.4882], ["O", "4a", 0, 0, 0.5147], ["O", "8c", 0, 0.1861, 0.5142], ["O", "16e", 0.245, 0.0945, 0.2659]], "relaxed_in": "r²SCAN", "starting_structure": "a calculated one from the Materials Project"}, "values": {"host_band_gap_eV": 3.87, "stable_charges": [1, 0], "further_charges_may_be_stable": true, "transition_levels": [{"charges": "+1/0", "above_valence_band_eV": null, "below_conduction_band_eV": null}], "formation_energy_with_fermi_level_at_valence_band_top_eV": {"+1": -3.44, "0": null}, "formation_energy_with_fermi_level_in_mid_gap_eV": -1.5, "growth_for_these_energies": {"favours_the_defect": "most", "chemical_potentials_from_elements_at_0_K_eV": {"Ta": 0.0, "Ti": -0.64}, "in_equilibrium_with": ["solid Ba₂TiO₄ from the Materials Project", "solid Ba₃Ti₂TaO₉ (structure by analogy)"]}, "unpaired_electrons": {"+1": 0, "0": 1}}, "ground_state": {"method": "r²SCAN", "program": "our DFT code", "energy_above_hull_meV_per_atom": 5, "magnetic_order": "none"}, "notes_on_the_results": {"notes": ["Aligned by the mean electrostatic potential, HSE06's valence-band top lies 0.72 eV below r²SCAN's, and its conduction-band bottom 0.43 eV above r²SCAN's, whose gap is 2.72 eV with the supercell's settings. Unless it is said below, a deep level stays put while those edges move, so its depth changes by that edge's shift.", "The formation energies and levels are from single points in our DFT code with r²SCAN, at the same k-point, on the structures that VASP relaxed: the perfect cell's and the defect's at charges of +1 and 0, and also as the trapped electron distorts it. The elements' energies are our DFT code's too, as the chemical potentials are. The structures, the spins, the orbitals that decide which states count and the relaxation that follows a capture are VASP's. So are r²SCAN's own gap and band edges above.", "It isn't known whether the defect can turn negative.", "At a charge of +1, it has 6 O at 1.97 to 2.04 Å, where Ti had 6 O at 1.89 to 2.15 Å. At a charge of 0 the defect has the localised electron. 40% of its orbital is on one Ti, with 30% in all on three more Ti nearby. The first Ti's 6 bonds to O, of 1.89 to 2.13 Å, change by between −0.07 and +0.15 Å.", "These energies put the crystal 5 meV per atom above its competing phases of other formulas, which is within the functional's error, so it is taken as level with them, which narrows the chemical potentials' range or fixes them.", "The following capture's numbers are only for information, and aren't settled, since the energy of one of its two charges isn't. At a charge of 0 the defect can capture a hole from the valence-band top, which frees 3.51 eV. The atoms then move, by 1.5 amu^½ Å in mass-weighted distance, and give 0.61 eV to phonons, so the emission peaks at 2.90 eV. Of that relaxation, 0.28 eV is the correction for the cell's size, mostly for the ions' polarisation beyond it. The motion and its forces are only those within the cell. By the forces that set off that motion, the phonons' mean energy is 68 meV, and so the Huang–Rhys factor is 8.9. That makes the band 0.48 eV wide at half its height in the cold, and 0.52 eV at 300 K. The two states' parabolas cross 3.5 eV up, which is the classical barrier to capture without light. Any error in HSE06's gap passes into these energies.", "Where Ta has a partly filled d or f shell, its levels are less sure, since r²SCAN misplaces such a shell. At a charge of −1 the extra electrons spread widely from each of the search's usual starting structures that settled in PBEsol, whose conduction band lies too low. So four distorted starting structures were relaxed again at a k-point where that band lies 0.39 eV higher. None gave a settled structure with those electrons localised in the gap. A DX centre isn't ruled out.", "At a charge of 0 the electron is loosely trapped. In our tests such ones came out up to 1.1 eV deeper than in HSE06, so that charge's energy and levels aren't settled.", "These numbers aren't settled, and are only for information. With the Fermi level at the valence-band top, the formation energy came out at 0.08 eV at a charge of 0. A localised carrier's energy is from an orbital of the distorted cell without it, and moves with its band edge from r²SCAN to HSE06. Counted from the valence-band top, the runs put the level (+1/0) at 3.51 eV.", "O₂ is taken as no richer than at 1000 K and 1 bar, and all else is at 0 K. With the Fermi level less than 3.44 eV above the valence-band top its energy is below zero, so it would form until it had pushed the Fermi level back."]}, "run_times": {"this_property": ["Our DFT code, r²SCAN single point, 5 runs: from 15 s (12 atoms, 64 k-points) to 2.6 min (108 atoms, 1 k-point, spin-polarised) on 4 vCPUs (Intel Xeon), summing to 7.1 min.", "Our DFT code, HSE06 single point with band energies (12 atoms, 64 k-points, bands at 2 k-points): 19 min on 16 vCPUs (AMD EPYC).", "Our DFT code, r²SCAN single point with band energies, 2 runs (12 atoms, 135 k-points): 16 s (bands at 4 k-points) and 36 s (bands at 19 k-points) on 4 vCPUs.", "Our DFT code, r²SCAN DFPT Γ-point phonons, permittivity and Born charges with their ground state (12 atoms, 96 k-points, further k-points of its own for the field's response): 36 s on 16 vCPUs (AMD EPYC).", "pydefect, finite-size charge corrections, 13 runs: 2 to 4 s each on 4 vCPUs (AMD EPYC), summing to 30 s.", "Its runs, timed or not, include those on the perfect crystal, and any on an element, but not those behind its hull of competing phases."]}}